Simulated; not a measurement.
{"formula": "C30H30Gd2N2O16", "space_group": "P-1", "property": "band gap and magnetic moments under pressure", "method": {"name": "r²SCAN+rVV10, from cells of slightly less and more volume with the shape and atoms relaxed, at 0 K", "program": "dft", "known_error": "In our tests of r²SCAN on nine mostly stiff crystals without moments, the gap's dE/d ln V was on average 1.0 eV from the measured one and its dE/dP 7 meV per GPa, though a soft crystal's error per GPa can be many times that, and those tests say nothing of a magnet's slopes."}, "notes": ["The remaining notes are on the crystal's structure and ground state.", "The gap in r²SCAN+rVV10 is typically 20 to 30% too narrow, by our tests.", "r²SCAN+rVV10 can choose the wrong magnetic order, or give one to a crystal that really has none."], "caution": "The crystal's structure or ground state is in some doubt; see the notes after the results.", "structure": {"cell": {"a": 8.661, "b": 10.228, "c": 10.666, "alpha": 62.43, "beta": 70.75, "gamma": 82.2}, "sites": [["N", "2i", 0.1371, 0.2311, 0.2807], ["H", "2i", 0.1028, 0.8494, 0.6139], ["H", "2i", 0.0447, 0.3192, 0.8995], ["H", "2i", 0.0072, 0.129, 0.5092], ["H", "2i", 0.0607, 0.6947, 0.5939], ["H", "2i", 0.0757, 0.4054, 0.6161], ["H", "2i", 0.0738, 0.1427, 0.1619], ["H", "2i", 0.1341, 0.1522, 0.7313], ["H", "2i", 0.2273, 0.4108, 0.6675], ["H", "2i", 0.2855, 0.1812, 0.1096], ["H", "2i", 0.2385, 0.6354, 0.9681], ["H", "2i", 0.2885, 0.9563, 0.8874], ["H", "2i", 0.1938, 0.0256, 0.2773], ["H", "2i", 0.3524, 0.3507, 0.156], ["H", "2i", 0.4665, 0.742, 0.6974], ["H", "2i", 0.5221, 0.9457, 0.7446], ["Gd", "2i", 0.3688, 0.5648, 0.3433], ["C", "2i", -0.014, 0.2021, 0.4028], ["C", "2i", 0.0229, 0.3991, 0.9429], ["C", "2i", 0.0761, 0.0852, 0.8488], ["C", "2i", 0.0868, 0.8904, 0.0861], ["C", "2i", 0.1336, 0.5776, 0.9815], ["C", "2i", 0.1563, 0.4758, 0.9244], ["C", "2i", 0.1621, 0.9764, 0.935], ["C", "2i", 0.1797, 0.7693, 0.1751], ["C", "2i", 0.1744, 0.1398, 0.2034], ["C", "2i", 0.2425, 0.3316, 0.2512], ["C", "2i", 0.3237, 0.4461, 0.8466], ["C", "2i", 0.4395, 0.7669, 0.4411], ["C", "2i", 0.483, 0.8548, 0.6112], ["C", "2i", 0.4718, 0.8863, 0.4726], ["C", "2i", 0.5121, 0.9681, 0.6379], ["O", "2i", 0.1097, 0.6889, 0.3124], ["O", "2i", 0.1799, 0.4566, 0.5848], ["O", "2i", 0.2191, 0.4009, 0.3258], ["O", "2i", 0.3255, 0.7477, 0.1131], ["O", "2i", 0.3419, 0.3624, 0.7839], ["O", "2i", 0.3755, 0.8008, 0.3405], ["O", "2i", 0.4455, 0.5047, 0.8422], ["O", "2i", 0.4752, 0.6337, 0.5156]], "relaxed_in": "r²SCAN+rVV10", "starting_structure": "a measured one from the Crystallography Open Database"}, "values": {"gap_slope_with_pressure_meV_per_GPa": -113, "gap_slope_with_log_volume_eV": 2.0, "least_direct_gap_slope_with_log_volume_eV": 1.75, "log_moment_slope_with_log_volume": 0.0, "hydrostatic_bulk_modulus_GPa": 17.7}, "ground_state": {"method": "r²SCAN+rVV10", "program": "dft", "energy_above_hull_meV_per_atom": 147, "band_gap_eV": 3.47, "magnetic_order": "ferromagnetic", "kind_of_order_is_decided_in_this_method": false}, "notes_on_the_results": {"notes": ["With 2% less and more volume (steps of 0.02 in ln V), and the shape and atoms relaxed, in the same magnetic order, the pressure changes by +0.37 and −0.33 GPa, which is a bulk modulus of 17.7 GPa. Each 1% of volume changes a by −0.05%, b by 0.03% and c by 0.62%, and the angles too.", "The r²SCAN+rVV10 gap changes by −42 meV when squeezed and by +38 meV when stretched, so dE/d ln V is 2.00 eV and dE/dP is −113.1 meV per GPa.", "The least direct gap changes by −38 meV when squeezed and by +32 meV when stretched, so its dE/d ln V is 1.75 eV and its dE/dP is −99.1 meV per GPa.", "The integral of the spin density's size, which is 0.18 μB per atom, changes by −0.01% when squeezed and by +0.01% when stretched, so d ln m/d ln V is 0.00. The net moment doesn't change.", "The remaining notes are on the crystal's structure and ground state.", "Its volume ends 6% smaller than in the measured structure from which it began.", "The magnetic order is undecided, since the lowest states are too close to rank with confidence."]}, "run_times": {"this_property": ["r²SCAN+rVV10 relaxation in a fixed cell, 11 runs (80 atoms, 60 k-points, spin-polarised): from 1.9 min (6 steps) to 8.6 min (10 steps) on 16 vCPUs, summing to 54 min.", "r²SCAN+rVV10 single point with band energies, 3 runs (80 atoms, 60 k-points, spin-polarised): from 99 s (bands at 67 k-points) to 1.7 min (bands at 66 k-points) on 16 vCPUs, summing to 5.0 min.", "Together these used 16 vCPU-hours."]}}